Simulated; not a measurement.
{"formula": "CsTlBeF4", "space_group": "P2_1/m", "property": "spin–orbit splittings at the band edges", "method": {"name": "r²SCAN with spin–orbit coupling", "program": "dft", "known_error": "In our tests on 11 semiconductors with no atom heavier than tellurium, r²SCAN's split-off energies were typically 5% under the measured ones (in Carrier and Wei, arXiv:cond-mat/0403409), while its gaps are usually too narrow, and its spin splittings have had only one test against measurement (Sakano et al., arXiv:1205.3005)."}, "notes": ["The bands, and so the gap, were made self-consistent with spin–orbit coupling, with no atom moved.", "The crystal has an inversion, which with time reversal keeps every level twofold, so no band's spins are split.", "Coordinates of k are in the reciprocal axes of the conventional cell.", "The remaining notes are on the crystal's structure and ground state.", "Without spin–orbit coupling, the gap in r²SCAN of a halide of Tl or Pb is typically about 10% too narrow.", "With spin–orbit coupling a gap in r²SCAN is usually too narrow, so it needn't be nearer the real one than the gap without."], "values": {"r²SCAN_gap_without_the_coupling_eV": 4.6, "r²SCAN_gap_with_the_coupling_eV": 4.33, "valence_top_at": "near k = (0.5, 0.33, 0)", "conduction_bottom_at": "near k = (0.5, 0.33, 0)", "valence_spin_splitting_meV": 0, "valence_spin_splitting_coefficient_α_eV_Å": 0, "conduction_spin_splitting_meV": 0, "conduction_spin_splitting_coefficient_α_eV_Å": 0}, "structure": {"cell": {"a": 5.545, "b": 5.929, "c": 8.013, "beta": 104.33}, "sites": [["Cs", "2e", 0.2167, 0.25, 0.1145], ["Tl", "2e", 0.817, 0.25, 0.5029], ["Be", "2e", 0.3919, 0.25, 0.7244], ["F", "2e", 0.347, 0.25, 0.5209], ["F", "2e", 0.6758, 0.25, 0.8066], ["F", "4f", 0.2689, 0.0353, 0.7767]], "relaxed_in": "r²SCAN", "starting_structure": "a calculated one from the Alexandria database"}, "ground_state": {"method": "r²SCAN", "program": "dft", "energy_above_hull_meV_per_atom": 15, "magnetic_order": "none"}, "notes_on_the_results": {"notes": ["Without the coupling, neither edge is a threefold level that lies clear of the other bands, so no split-off energy is given."]}, "run_times": {"this_property": ["r²SCAN+SOC single point with band energies (14 atoms, 40 k-points, with a search for the band edges over many further k-points): 16 s on 16 vCPUs (Intel Xeon)."]}}